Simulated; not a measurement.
{"formula": "Ba(NH3)(BH4)2", "space_group": "Pnma", "property": "electronic permittivity and Born charges", "method": {"name": "HSE06 perturbation theory, with the ions held, on the structure from r²SCAN", "program": "dft", "known_error": "In our tests of HSE06 on 19 crystals without moments, the electronic permittivity was typically 2% from the measured one, and at worst 35% too low, but no tested crystal was molecular or hydrogen-bonded."}, "notes": ["The indices and the reflectance, at normal incidence, hold well below the gap and above the vibrations, and the polarisability is by Clausius and Mossotti's relation. A single permittivity is a mean over directions, and the single index and the reflectance follow from the mean electronic permittivity. The principal indices are listed lowest first, and the birefringence is their spread.", "Tensors have x along a and y in the plane of a and b, and a Born tensor is that of the atom at its site's listed position, with a row for each direction of the field. An element's sites are numbered in the structure's order.", "The structure's stability wasn't tested in HSE06.", "The remaining notes are on the crystal's structure and ground state.", "The gap in r²SCAN is typically 20 to 30% too narrow, by our tests."], "caution": "The crystal's structure or ground state is in some doubt; see the notes after the results.", "structure": {"cell": {"a": 12.733, "b": 5.007, "c": 9.178}, "sites": [["Ba", "4c", 0.1598, 0.25, 0.073], ["B", "4c", 0.228, 0.25, 0.3921], ["B", "4c", 0.4737, 0.25, 0.6603], ["N", "4c", 0.3813, 0.25, 0.0568], ["H", "4c", 0.1334, 0.25, 0.3718], ["H", "4c", 0.244, 0.25, 0.5233], ["H", "4c", 0.3921, 0.25, 0.7296], ["H", "4c", 0.4032, 0.25, 0.9504], ["H", "4c", 0.4503, 0.25, 0.5306], ["H", "8d", 0.0248, 0.0498, 0.8136], ["H", "8d", 0.0852, 0.5877, 0.6039], ["H", "8d", 0.2328, 0.5518, 0.835]], "relaxed_in": "r²SCAN", "starting_structure": "a measured one from the Crystallography Open Database"}, "values": {"electronic_permittivity": 2.59, "refractive_index": 1.61, "principal_refractive_indices": [1.601, 1.611, 1.614], "birefringence": 0.013, "reflectance_below_the_gap": 0.054, "electronic_polarisability_Å3_per_formula_unit": 12.1, "electronic_permittivity_tensor": [[2.59, 0, 0], [0, 2.61, 0], [0, 0, 2.56]], "born_charges_e": [{"site": "Ba", "mean": 2.52, "tensor": [[2.6, 0, 0.12], [0, 2.6, 0], [0.04, 0, 2.35]]}, {"site": "B1", "mean": 0.18, "tensor": [[0.17, 0, -0.03], [0, 0.29, 0], [0.01, 0, 0.07]]}, {"site": "B2", "mean": -0.02, "tensor": [[-0.05, 0, 0], [0, 0.03, 0], [-0.01, 0, -0.03]]}, {"site": "N", "mean": -0.8, "tensor": [[-1.08, 0, -0.02], [0, -0.58, 0], [-0.03, 0, -0.74]]}, {"site": "H1", "mean": -0.34, "tensor": [[-0.53, 0, -0.1], [0, -0.2, 0], [-0.21, 0, -0.29]]}, {"site": "H2", "mean": -0.35, "tensor": [[-0.17, 0, -0.2], [0, -0.28, 0], [-0.13, 0, -0.61]]}, {"site": "H3", "mean": -0.3, "tensor": [[-0.44, 0, 0.17], [0, -0.22, 0], [0.13, 0, -0.25]]}, {"site": "H4", "mean": 0.28, "tensor": [[0.23, 0, 0.01], [0, 0.25, 0], [0.1, 0, 0.37]]}, {"site": "H5", "mean": -0.35, "tensor": [[-0.27, 0, -0.01], [0, -0.28, 0], [-0.04, 0, -0.5]]}, {"site": "H6", "mean": -0.3, "tensor": [[-0.27, 0.13, 0.02], [0.16, -0.47, -0.07], [0.01, -0.03, -0.17]]}, {"site": "H7", "mean": 0.26, "tensor": [[0.27, -0.06, -0.04], [-0.08, 0.2, -0.02], [0, 0, 0.32]]}, {"site": "H8", "mean": -0.37, "tensor": [[-0.24, -0.15, 0.03], [-0.18, -0.53, -0.11], [0.03, -0.08, -0.34]]}]}, "ground_state": {"method": "r²SCAN", "program": "dft", "energy_above_hull_meV_per_atom": 0, "magnetic_order": "none"}, "notes_on_the_results": {"notes": ["The remaining notes are on the crystal's structure and ground state.", "Its volume ends 5% smaller than in the measured structure from which it began, which is beyond the usual error.", "The crystal's relaxation began in space group P2_12_12_1 with 60 atoms in the primitive cell, and ended within 0.03 Å of the higher symmetry of space group Pnma."]}, "run_times": {"this_property": ["HSE06 single point (60 atoms, 6 k-points): 25 s on 16 vCPUs (Intel Xeon).", "HSE06 DFPT permittivity and Born charges with their ground state (60 atoms, 6 k-points, further k-points of its own for the field's response): 70 s on 32 vCPUs (Intel Xeon).", "Together these used 44 vCPU-minutes."]}}